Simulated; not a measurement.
{"reaction": "[Pb(OMe)2]2 → 2 Pb(OMe)2", "what": "Splitting the dimer of dimethoxolead, in the gas", "ligands": {"OMe": "methoxo"}, "about": "Each species is calculated as one uncharged molecule in vacuum, in its lowest form found, whatever its form in a real solid, liquid or vapour. Molecules are chosen to fill series, and some have never been made.", "series": ["Splitting the dimer of M(OMe)2, in the gas", "Splitting the dimer of PbZ2, in the gas"], "method": {"program": "The DFT code, in Gaussian basis sets, with all electrons and scalar relativity (X2C).", "structures": "Shapes, conformers and spins were searched with the learned potential OrbMol-v2. The lowest few of each spin were then relaxed in PBE0-D3(BJ), which also gave the harmonic vibrations. That used x2c-TZVPPall on C and H, and the energies' basis on other atoms.", "energies": "Single points on those structures, each with a search for lower electronic states, in x2c-TZVPPall (quadruple zeta from K on) with added diffuse functions, and with no counterpoise correction. Open shells are unrestricted, and so is a singlet where that lowers it. Each species has the spin that is lowest in ωB97M-V, which is the main method. ωB97M(2) is a double hybrid.", "CCSD(T)": "On restricted Hartree–Fock orbitals, in x2c-TZVPPall, plus MP2's change on going to x2c-QZVPPall with added diffuse functions. Hf to Hg instead have cc-pwCVTZ-PP and cc-pwCVQZ-PP, with core potentials. The valence is correlated, with any shells just under it, and the rest is frozen. It isn't extrapolated to a complete basis.", "thermal_terms": "An ideal gas at 1 bar, of rigid rotors with PBE0-D3(BJ)'s unscaled harmonic vibrations. The entropy of modes under about 100 cm⁻¹ is damped by Grimme's formula. Only one conformer counts, so entropies and free energies of floppy molecules are rough. All the methods share these terms, and the spin–orbit shift.", "charges_and_bond_orders": "Intrinsic charges and spin populations come from the DFT code's own form of intrinsic atomic orbitals, and bond orders are Wiberg–Mayer indices in similar orbitals.", "spin_orbit_coupling": "Its shift is that of self-consistent two-component PBE0, in a triple-zeta basis with spin–orbit core potentials on heavy atoms. A light degenerate radical has its first-order lowering instead, and a free F, Cl or Br atom has its hydride's shift plus that lowering (an atom's from the DFT code's built-in PBE atom)."}, "check_against_measurements": "This reaction counts as unchecked, as the check had too few cases like it. On 20 measured enthalpies of splitting dimers (halides of Li, Na, K, Al, Ga, In, Sn and Fe, and Al2Me6), ωB97M-V is off by a mean of 5 kJ/mol (3.1%), and passes the marks that were set beforehand.", "check_of_the_search": "Of 139 random reactions that were searched again, with 2.5 times the effort and other random starts, 0 of 263 species and 2 of 32 saddles came out over 4 kJ/mol lower. The largest fall in a barrier was 41 kJ/mol (13%). The reaction enthalpies moved by a mean of 0.1 kJ/mol (0.04%). That leaves out 1 whose repeat hadn't ended.", "products_less_reactants": {"enthalpy_at_298_K_kJ_per_mol": {"ωB97M-V": 178.5, "PBE0-D3(BJ)": 166.4, "r²SCAN-D4": 168.8, "ωB97M(2)": 174.1, "CCSD(T)": 177.7}, "agreement": "The 5 values agree on its sign. They span 12 kJ/mol, or 7% of ωB97M-V's.", "its_parts_kJ_per_mol": {"ωB97M-V electronic energy": 189.7, "spin–orbit shift": -6.4, "PBE0-D3(BJ) zero-point energy": -3.8, "heating to 298 K": -1.0}, "PBE0-D3(BJ)_entropy_at_298_K_J_per_mol_K": 196, "ωB97M-V_Gibbs_energy_at_1_bar_kJ_per_mol": {"298 K": 120, "500 K": 79, "700 K": 38}, "D3(BJ)_dispersion's_part_of_PBE0's_value_kJ_per_mol": 26.4}, "ceilings_on_the_rate": {"method": "A rough ceiling, as no path was searched: the equilibrium constant, times the rate at which the two products would rejoin if every collision of hard spheres 5 Å across did so, and at most kT/h. A barrier to rejoining, a change of spin or the need to line up makes the real rate lower, perhaps by powers of ten. It's the forward rate alone, in the high-pressure limit, so a small molecule at a reactor's pressure can be far slower, and a surface far faster. The rates aren't checked against measurements, and an error of 10 kJ/mol changes one 8-fold at 300 °C. The methods share their entropies, whose error can be tenfold too, and isn't in the spread.", "200 °C": {"log10_of_the_rate_per_s": {"ωB97M-V": -0.1, "PBE0-D3(BJ)": 1.2, "r²SCAN-D4": 1.0, "ωB97M(2)": 0.4, "CCSD(T)": 0.0}, "spread_across_methods_in_powers_of_ten": 1.3, "in_ωB97M-V": {"set_by": "the products' parting", "ΔH_kJ_per_mol": 176, "log10_of_the_prefactor_of_exp(−ΔH/RT)_per_s": 19.3}}, "300 °C": {"log10_of_the_rate_per_s": {"ωB97M-V": 3.3, "PBE0-D3(BJ)": 4.5, "r²SCAN-D4": 4.2, "ωB97M(2)": 3.7, "CCSD(T)": 3.4}, "spread_across_methods_in_powers_of_ten": 1.1, "in_ωB97M-V": {"set_by": "the products' parting", "ΔH_kJ_per_mol": 174, "log10_of_the_prefactor_of_exp(−ΔH/RT)_per_s": 19.2}}, "400 °C": {"log10_of_the_rate_per_s": {"ωB97M-V": 5.7, "PBE0-D3(BJ)": 6.7, "r²SCAN-D4": 6.5, "ωB97M(2)": 6.1, "CCSD(T)": 5.8}, "spread_across_methods_in_powers_of_ten": 0.9, "in_ωB97M-V": {"set_by": "the products' parting", "ΔH_kJ_per_mol": 172, "log10_of_the_prefactor_of_exp(−ΔH/RT)_per_s": 19.1}}}, "species": [{"species": "[Pb(OMe)2]2", "name": "dimethoxolead dimer", "formula": "C4H12O4Pb2", "spin": "singlet", "starts_relaxed": {"by the learned potential": 64, "by DFT, until clearly higher": 4}, "in_PBE0-D3(BJ)": {"bonds_to_the_centre": [{"ligand": "OMe", "count": 2, "distances_Å": {"Pb–O": 2.098}, "bond_order": 0.75, "relaxed_force_constant_N_per_m": 218, "ligand's_intrinsic_charge_e": -0.53}, {"ligand": "OMe", "count": 2, "binds": "bridging", "distances_Å": {"Pb–O": [2.265, 2.283]}, "sum_of_those_bonds'_orders": 0.89, "ligand's_intrinsic_charge_e": -0.46}], "angles_degrees": {"O–Pb–O": [74, 90, 95]}, "distance_between_the_centres_Å": 3.642, "bond_order_between_the_centres": 0.04, "centre's_charge_e": {"intrinsic": 0.98, "Bader": 1.31}, "dipole_moment_D": 0.01, "highest_filled_level_eV": -6.85, "orbital_gap_eV": 5.32, "zero_point_energy_kJ_per_mol": 432.8, "entropy_at_298_K_J_per_mol_K": 578, "strongest_harmonic_infrared_bands_[cm⁻¹,km/mol]": [[406, 282], [1088, 390], [1121, 346], [2991, 191], [3046, 182]], "atoms_Å": "Pb 0.000 0.000 0.000; C 0.296 -2.969 -0.851; O 0.728 -1.967 0.017; H 0.875 -3.883 -0.670; H -0.765 -3.228 -0.708; H 0.425 -2.699 -1.908; C -2.531 -1.751 0.998; O -2.145 -0.780 0.055; H -3.217 -2.485 0.556; H -3.046 -1.286 1.845; H -1.663 -2.305 1.374; Pb -2.859 -0.840 -2.094; C -3.141 2.130 -1.237; O -3.580 1.130 -2.104; H -3.252 1.854 -0.180; H -3.728 3.041 -1.404; H -2.084 2.396 -1.397; C -0.322 0.899 -3.097; O -0.711 -0.067 -2.149; H 0.373 1.626 -2.660; H 0.183 0.427 -3.946; H -1.187 1.459 -3.470"}}, {"species": "Pb(OMe)2", "name": "dimethoxolead", "formula": "C2H6O2Pb", "spin": "singlet", "spins_tried": ["singlet", "triplet"], "starts_relaxed": {"by the learned potential": 38, "by DFT, until clearly higher": 5}, "in_PBE0-D3(BJ)": {"bonds_to_the_centre": [{"ligand": "OMe", "count": 1, "distances_Å": {"Pb–O": 2.066}, "bond_order": 0.86, "relaxed_force_constant_N_per_m": 261, "ligand's_intrinsic_charge_e": -0.47}, {"ligand": "OMe", "count": 1, "distances_Å": {"Pb–O": 2.09}, "bond_order": 0.79, "relaxed_force_constant_N_per_m": 241, "ligand's_intrinsic_charge_e": -0.51}], "angles_degrees": {"O–Pb–O": [94]}, "centre's_charge_e": {"intrinsic": 0.98, "Bader": 1.24}, "dipole_moment_D": 2.77, "highest_filled_level_eV": -7.12, "orbital_gap_eV": 5.06, "zero_point_energy_kJ_per_mol": 214.5, "entropy_at_298_K_J_per_mol_K": 387, "strongest_harmonic_infrared_bands_[cm⁻¹,km/mol]": [[468, 117], [1101, 258], [1117, 186], [2952, 132], [2996, 115]], "atoms_Å": "Pb 0.000 0.000 0.000; C 1.701 2.510 -0.677; O 0.729 1.589 -1.102; H 2.068 2.305 0.334; H 1.284 3.523 -0.693; H 2.556 2.491 -1.363; C 1.183 -0.371 2.823; O 1.198 0.408 1.663; H 0.473 -1.213 2.785; H 2.175 -0.797 3.014; H 0.911 0.239 3.693"}}], "notes_on_the_results": {"remarks": ["The dimer is bridged by 2 OMe."]}, "run_times": ["search over shapes, conformers and spins, with the learned potential OrbMol-v2, 2 runs (11 to 22 atoms): 40 to 143 s each on 4 vCPUs (Intel Xeon).", "PBE0-D3(BJ) relaxations and vibrations, in the DFT code (22 atoms): 884 s on 16 vCPUs (AMD EPYC).", "single points in four functionals, with PBE0's charges and bond orders, in the DFT code (22 atoms): 188 s on 16 vCPUs (AMD EPYC).", "PBE0-D3(BJ) relaxations and vibrations, in the DFT code (11 atoms): 695 s on 4 vCPUs (AMD EPYC).", "single points in four functionals, with PBE0's charges and bond orders, in the DFT code (11 atoms): 140 s on 4 vCPUs (AMD EPYC).", "PBE0 single points without and with spin–orbit coupling, in the DFT code (22 atoms): 32 s on 8 vCPUs (AMD EPYC).", "CCSD(T) in a triple-zeta basis, and MP2 in a quadruple-zeta one, in the DFT code (22 atoms): 33 s on one H200.", "PBE0 single points without and with spin–orbit coupling, in the DFT code (11 atoms): 12 s on 4 vCPUs (AMD EPYC).", "CCSD(T) in a triple-zeta basis, and MP2 in a quadruple-zeta one, in the DFT code (11 atoms): 54 s on 16 vCPUs (AMD EPYC)."]}